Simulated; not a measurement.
{"material": "amorphous Ta₇₆Mo₁₉Ni₅", "nominal_atomic_percent": {"Mo": 19.0, "Ni": 5.0, "Ta": 76.0}, "how_its_cells_were_made": "The learned potential PET-MAD-S 1.6 cooled 6 melts of about 100 atoms (starting temperature 2700 to 3100 K) at 21 to 72 K/ps, with its pressure corrected to DFT's, to 45% of their starting temperature, and then to 300 K in a few ps. VASP, in r²SCAN at one k-point, without spin, then relaxed each glass's atoms and volume at 0 K. So fast a quench leaves more disorder than a real glass has, and the composition may really crystallise or unmix.", "cell": "Number 2 of 6. One cell's values scatter about the glass's.", "atoms_in_the_cell": {"Mo": 19, "Ni": 5, "Ta": 76}, "structure": {"method": "A learned potential's quench, relaxed in r²SCAN by VASP.", "cubic_cell_side_angstrom": 12.097, "positions_angstrom": {"Mo": [[4.65, 11.06, 0.02], [2.04, 3.98, 5.36], [9.1, 6.89, 7.33], [5.45, 4.67, 8.31], [2.25, 6.84, 6.02], [10.46, 1.11, 7.79], [3.7, 11.84, 6.8], [8.66, 1.91, 5.76], [2.03, 1.21, 4.48], [10.06, 12.01, 5.25], [1.29, 5.61, 10.29], [11.9, 5.54, 4.39], [1.1, 1.56, 1.13], [1.52, 9.22, 6.37], [1.94, 2.4, 10.34], [8.55, 1.63, 11.81], [5.19, 7.28, 1.94], [1.46, 8.37, 11.18], [0.36, 0.02, 9.12]], "Ni": [[3.84, 9.13, 10.51], [5.96, 11.65, 8.2], [6.19, 1.11, 6.32], [0.98, 11.24, 2.47], [9.6, 3.09, 9.68]], "Ta": [[10.61, 5.56, 9.44], [6.46, 5.95, 11.4], [6.1, 8.62, 0.18], [11.2, 7.58, 5.9], [5.99, 1.34, 1.57], [4.24, 8.08, 4.5], [0.65, 11.77, 6.29], [8.88, 9.23, 5.37], [6.14, 5.67, 3.62], [7.16, 4.36, 6.19], [4.04, 4.46, 10.47], [9.81, 3.49, 4.01], [3.66, 2.9, 3.03], [2.87, 7.08, 8.76], [4.74, 0.55, 4.26], [8.18, 11.66, 7.07], [3.64, 11.8, 9.58], [7.36, 11.74, 4.11], [0.34, 5.46, 7.25], [7.68, 2.19, 8.42], [5.73, 7.39, 9.29], [9.13, 4.82, 11.56], [3.22, 0.07, 1.97], [3.91, 1.84, 11.86], [2.97, 9.03, 1.58], [2.99, 5.8, 3.06], [10.61, 10.03, 7.61], [6.33, 10.06, 10.12], [6.53, 2.82, 3.96], [8.19, 6.76, 1.33], [10.52, 5.31, 2.0], [6.37, 0.59, 10.68], [1.76, 9.92, 8.91], [4.37, 9.17, 7.61], [7.87, 5.19, 8.93], [2.79, 10.5, 4.34], [0.97, 6.56, 1.28], [7.63, 9.17, 7.92], [8.8, 7.83, 10.13], [11.57, 0.89, 3.37], [12.09, 9.41, 1.28], [6.58, 3.25, 10.98], [2.01, 1.59, 7.55], [9.87, 4.13, 6.98], [5.9, 10.22, 5.67], [1.22, 7.96, 3.74], [4.24, 2.58, 6.05], [4.39, 5.33, 5.72], [11.33, 9.96, 10.57], [8.75, 1.22, 2.6], [7.28, 8.57, 3.27], [7.89, 3.87, 1.73], [11.68, 10.04, 4.49], [9.18, 9.23, 0.36], [12.05, 7.83, 8.8], [1.63, 11.38, 11.72], [10.56, 11.82, 0.62], [9.03, 11.52, 9.93], [5.25, 10.37, 2.63], [9.56, 10.57, 2.83], [4.69, 2.06, 8.84], [10.41, 7.91, 2.94], [2.41, 4.14, 0.62], [7.52, 11.23, 0.89], [6.54, 7.3, 6.09], [11.91, 4.15, 11.74], [3.58, 6.75, 11.9], [11.88, 2.57, 5.73], [0.66, 3.61, 2.88], [10.52, 2.6, 1.25], [12.08, 3.21, 8.75], [11.32, 1.38, 10.81], [5.13, 4.3, 1.18], [10.96, 7.18, 11.8], [2.77, 4.26, 8.0], [8.82, 6.21, 4.51]]}}, "density": {"method": "The volume that VASP's r²SCAN gave after the learned potential's quench.", "known_error": "Against 31 measured amorphous metals it was 3% high on average, and its root-mean-square error in a change was 9%.", "g_per_cm3": 14.9}, "resistivity": {"method": "Calculated by the Kubo–Greenwood formula, in r²SCAN without spin, by our plane-wave PAW DFT code, at 500 eV on a shifted 3×3×3 mesh. The formula's delta function is broadened to a half-width of 0.1 eV at 1/e of its height. The conductivity is averaged over the axes. The structure is VASP's relaxed one, with no thermal motion, so the temperature enters only by the Fermi function. Spin–orbit coupling, localisation beyond the cell, and a real sample's impurities, voids and surfaces are left out.", "known_error": "It narrowly missed our bar on 93 measured amorphous metals with under 40% of Mn, Fe and Co. It was about 10% low on average, and the root-mean-square error of the logarithm was 26% (32% among films), against 53% for one constant. By a split made afterwards, the 71 that are based on transition metals give 21% against 28%, with 83% of clearly different pairs in the right order, where our bar is 85%. All ten that measure over 300 µΩ cm came out at 0.4 to 0.7 of that. Only one of the 93 held nitrogen, and none was a boride or phosphide of an early transition metal.", "cautions": ["Some of these results are doubtful; see the notes after them."], "at_300_k_microohm_cm": 146.0, "at_other_broadenings_microohm_cm": {"0.05 eV": 147.0, "0.2 eV": 140.0, "0.4 eV": 132.0}, "notes_on_the_results": {"cautions": ["In this cell, Bragg reflections are stronger than in most of our glasses, and such partial order can lower the resistivity.", "Among the checked alloys that were calculated at 100 to 200 µΩ cm, one constant did as well as this method (22%), so a small difference from another such alloy may not be real."]}}, "density_of_states": {"method": "Our sums over the same levels, in r²SCAN without spin, by our plane-wave PAW DFT code, each broadened by exp(−x²/s²) with s = 0.15 eV, and counting both spins.", "known_error": "It wasn't checked against measurements. A measured Sommerfeld coefficient is larger than the bare one, by the electrons' coupling to vibrations and spins.", "at_the_fermi_level_per_ev_and_atom": 0.83}, "run_times": ["r²SCAN ground state and Kubo–Greenwood sums in our DFT code (100 atoms): 393 s on 16 vCPUs (AMD EPYC)."]}